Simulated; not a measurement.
{"formula": "Be2C", "space_group": "Fm-3m", "property": "point defect", "of": {"defect": "Li on Be's site"}, "method": {"name": "DD-RSH-CAM supercell at one k-point, with the atoms held where r²SCAN left them after a search in PBEsol, and corrected for its size", "program": "VASP 6.6.1, with our DFT code for the band gap and the permittivities, and pydefect 0.10.1 for the correction", "known_error": "Four deep acceptors' levels were 0.4 to 1.2 eV deeper than measured."}, "notes": ["Charges from +1 to −1 were calculated, in a supercell of 108 atoms whose images lie 9.7 Å apart. There, at one mean-value k-point, away from Γ, VASP relaxed eight defect structures with PBEsol, and then, with r²SCAN, the best at each charge that the defect held. A relaxation stops, often at its first step in the second functional, once it is predicted to gain under 4 meV more in the first or 8 meV in the second, and that gain is counted. One that runs out of steps may have up to 50 meV left. The size correction (after Kumagai and Oba) uses a static permittivity of 14.5.", "Only the nearest neighbours are listed, so longer bonds may be left out.", "A shallow level's depth isn't the hybrid's own, since the model takes its mass and permittivity from the study in r²SCAN.", "The remaining notes are on the crystal's structure and ground state.", "The gap in r²SCAN is typically 20 to 30% too narrow, by our tests."], "caution": "Some of these results are doubtful; see the notes after them.", "values": {"host_band_gap_eV": 2.07, "stable_charges": [0, -1], "transition_levels": [{"charges": "0/-1", "above_valence_band_eV": 0.05, "below_conduction_band_eV": 2.02, "kind": "shallow acceptor"}]}, "structure": {"cell": {"a": 4.321}, "sites": [["Be", "8c", 0.25, 0.25, 0.25], ["C", "4a", 0, 0, 0]], "relaxed_in": "r²SCAN", "starting_structure": "a measured one from the Crystallography Open Database"}, "ground_state": {"method": "r²SCAN", "program": "our DFT code", "energy_above_hull_meV_per_atom": 0, "magnetic_order": "none"}, "notes_on_the_results": {"notes": ["VASP then ran DD-RSH-CAM on two of the defect's structures and on the perfect cell, with the atoms held. Those are the states that were stable in r²SCAN or might become so, and the hybrid hasn't tested any other charge. The valence-band top is the perfect cell's highest level, moved by r²SCAN's step from its k-point to the true top, and the gap of 2.1 eV is DD-RSH-CAM's by our DFT code. DD-RSH-CAM's share of exact exchange falls from 100% at short range to 15% at long range, which is the inverse of the crystal's electronic permittivity, and is half way between at 0.3 Å.", "As the Fermi level rises through the gap, the defect's charge goes from 0 to −1. (0/−1) is shallow: no deeper state of its hole was found, and a hydrogen-like model with a calculated band mass of 0.74 free-electron masses binds it by roughly 0.048 eV. No positive state was found to be stable in the gap.", "Counting from the valence-band top, the study from r²SCAN's energies, in HSE06's gap of 1.9 eV, has (0/−1) shallow, about 0.048 eV from the valence-band top by a hydrogen-like model.", "At a charge of −1, it has 4 C at 1.95 Å and 6 Be at 2.14 Å, where Be had 4 C at 1.87 Å and 6 Be at 2.16 Å.", "In DD-RSH-CAM some of the charge is in a band at a charge of 0, so that state is left out.", "These further numbers aren't settled. A state at a charge of 0 isn't counted, since some of the charge is in a band. If it is counted, then by DD-RSH-CAM's own states, at 0 and −1, (0/−1) lies 0.33 eV above the valence-band top. The energy of so spread a hole depends on the cell. At its one k-point, the perfect crystal's highest filled level lies 0.19 eV below the valence-band top, and the hole gains up to 0.31 eV by exchange with itself."]}, "run_times": {"this_property": ["Our DFT code, r²SCAN DFPT permittivity and Born charges with their ground state (3 atoms, 432 k-points, further k-points of its own for the field's response): 7 s on 4 vCPUs (AMD EPYC).", "Our DFT code, RPA@r²SCAN dielectric matrix at one q-point with its ground state (3 atoms, 3×3×3 k-mesh, 181 empty bands, 150 eV screening cutoff): 1 s on 4 vCPUs (Intel Xeon).", "Our DFT code, DD-RSH-CAM single point (3 atoms, 432 k-points): 3 s on 16 vCPUs (AMD EPYC).", "Our DFT code, DD-RSH-CAM's screened stand-in single point with band energies (3 atoms, 432 k-points, bands at 1 k-point): 4 s on 16 vCPUs (AMD EPYC).", "Our DFT code, r²SCAN single point (3 atoms, 432 k-points): 4 s on 4 vCPUs (AMD EPYC).", "Our DFT code, HSE06 single point with band energies (3 atoms, 432 k-points, bands at 1 k-point): 5 s on 16 vCPUs (AMD EPYC).", "Our DFT code, r²SCAN single point with band energies (3 atoms, 10×10×10 k-mesh, bands at 4 k-points): 4 s on 4 vCPUs (AMD EPYC).", "Our DFT code, r²SCAN DFPT Γ-point phonons, permittivity and Born charges with their ground state (3 atoms, 432 k-points, further k-points of its own for the field's response): 6 s on 4 vCPUs (AMD EPYC).", "pydefect, finite-size charge corrections, 8 runs: 2 s each on 4 vCPUs, summing to 16 s.", "Its runs, timed or not, include those on the perfect crystal, and the semilocal search for the defect's structures."]}}